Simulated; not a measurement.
{"material": "amorphous Si₅₉N₃₆B₅ at 2.596 g/cm³", "nominal_atomic_percent": {"B": 5.0, "N": 36.0, "Si": 59.0}, "how_its_cells_were_made": "Learned potentials (NEPs) cooled 6 melts of about 100 atoms (starting temperature 3300 to 3900 K) at 7.2 to 34 K/ps, at the stated density. Of several coolings of each, the amorphous one of lowest energy was annealed by the learned potential PET-MAD. The amorphous ones were 5 from NEP89 and 1 from the NEP fitted to PBEsol. VASP, in r²SCAN+rVV10 without spin, then relaxed each glass's atoms at 0 K. Springs hindered gas molecules from forming while it was hot. The density is an input. So fast a quench leaves far more dangling bonds than a real film has, and the composition may really crystallise or unmix.", "cell": "Number 4 of 6. One cell's values scatter about the glass's.", "atoms_in_the_cell": {"B": 5, "N": 37, "Si": 60}, "structure": {"method": "A learned potential's quench, last relaxed in r²SCAN+rVV10 by our DFT code.", "cubic_cell_side_angstrom": 11.303, "positions_angstrom": {"B": [[6.13, 1.03, 6.15], [9.14, 1.82, 7.45], [2.21, 3.88, 7.32], [6.62, 4.73, 9.92], [4.5, 2.92, 6.33]], "N": [[3.61, 5.69, 9.3], [7.96, 5.06, 4.35], [10.53, 4.49, 8.47], [3.1, 1.65, 0.77], [5.08, 0.19, 5.57], [10.56, 4.97, 5.75], [8.06, 4.77, 9.92], [5.77, 3.07, 1.54], [8.32, 2.93, 7.89], [1.81, 4.16, 0.38], [10.28, 4.82, 0.19], [1.65, 5.21, 7.43], [3.66, 6.21, 0.87], [8.16, 2.39, 0.11], [3.75, 3.91, 7.17], [6.73, 7.61, 4.19], [4.65, 1.1, 2.96], [10.32, 3.99, 3.2], [5.78, 2.36, 6.63], [5.66, 5.65, 2.72], [5.96, 4.21, 8.73], [10.9, 1.24, 3.84], [5.67, 5.74, 5.81], [8.42, 2.46, 2.81], [5.81, 5.15, 11.05], [2.31, 0.66, 4.38], [0.64, 2.54, 10.25], [8.19, 5.63, 7.18], [3.91, 2.65, 5.08], [3.79, 2.84, 9.84], [6.26, 1.52, 9.14], [7.94, 4.75, 1.5], [10.95, 2.21, 1.19], [10.52, 1.73, 7.82], [1.47, 2.74, 7.66], [1.34, 3.4, 4.61], [3.32, 3.82, 2.63]], "Si": [[8.6, 10.22, 0.74], [2.26, 9.36, 2.08], [8.03, 0.37, 6.64], [8.08, 8.01, 10.88], [0.79, 8.47, 0.41], [3.0, 3.91, 4.33], [3.61, 10.75, 9.39], [6.0, 0.25, 2.25], [6.44, 5.93, 4.24], [4.2, 2.45, 1.97], [6.16, 7.64, 9.31], [8.72, 0.89, 10.66], [11.0, 1.13, 11.08], [8.61, 4.19, 3.03], [2.96, 8.9, 5.52], [6.92, 8.48, 5.67], [6.63, 2.77, 8.06], [10.03, 7.5, 2.82], [3.01, 11.15, 0.6], [1.05, 10.56, 10.6], [2.55, 5.09, 1.63], [8.8, 4.52, 8.38], [1.73, 10.33, 4.15], [3.99, 1.03, 4.51], [0.73, 1.22, 7.05], [10.16, 2.32, 2.75], [6.21, 4.72, 1.39], [8.79, 10.01, 5.18], [1.6, 10.62, 8.29], [3.01, 7.63, 3.56], [4.57, 6.32, 10.66], [4.26, 4.17, 8.86], [6.17, 8.37, 0.94], [8.68, 4.1, 0.08], [4.66, 6.97, 2.11], [5.52, 9.75, 8.54], [0.18, 3.65, 0.36], [0.99, 1.7, 4.78], [10.71, 7.83, 7.47], [7.62, 8.15, 2.8], [0.15, 4.63, 4.31], [0.06, 3.01, 8.62], [2.44, 2.75, 10.89], [7.23, 2.07, 1.59], [3.97, 5.53, 5.99], [10.15, 6.64, 0.55], [2.84, 6.45, 7.88], [5.04, 9.83, 6.17], [6.7, 6.59, 7.12], [1.64, 8.45, 7.41], [10.71, 10.78, 3.91], [5.31, 10.58, 0.28], [11.26, 5.58, 7.28], [8.99, 5.74, 5.62], [10.57, 9.59, 1.83], [1.11, 6.36, 3.01], [9.86, 7.87, 5.26], [7.26, 0.06, 8.91], [7.77, 10.41, 3.04], [4.78, 1.31, 9.97]]}}, "density": {"method": "It's an input.", "g_per_cm3": 2.6}, "pressure": {"method": "The static pressure at that density, in r²SCAN+rVV10 by our DFT code.", "known_error": "It was within 1.5 GPa of VASP's in 19 films. It depends on the quench, and isn't a prediction of a deposited film's stress.", "gpa": 0.4}, "thermal_conductivity": {"method": "Calculated by the harmonic theory of Allen and Feldman, in r²SCAN+rVV10 without spin, by our plane-wave PAW DFT code. That relaxed the cell's atoms again at its volume, to 0.003 eV/Å, and found its force constants by perturbation theory, at 500 eV and the k-point (¼, ¼, ¼). They were interpolated to 4×4×4 wavevectors. The long-ranged forces of the Born charges are left out in this cell, where the filled and empty levels at that k-point, which may be a defect's, lie within 0.5 eV, and the levels there are smeared by 0.05 eV. A mode's diffusivity sums its couplings to the others by the heat flux, and we gave that sum's delta function a Gaussian's standard deviation of 1.4 meV, which is four spacings of the lower half of the modes. The modes have Bose–Einstein statistics, and the structure is frozen at every temperature. Anharmonicity, the long free paths of sound waves, any electrons' heat and a film's interfaces are left out.", "known_error": "It failed its check, and can read far too low. For 17 films of silicon nitride, silicon and carbon at room temperature, it gave a median 0.7 of the measured value, and 0.4 to 1.0 for eight in ten. It told them apart no better than one constant does. Hydrogenated silicon came out at a third of the measured value, and a bulk diamond-like carbon at under a tenth. Three carbon films read 0.8 to 1.5 at room temperature, and 0.4 to 0.9 at 100 K.", "cautions": ["Some of these results are doubtful; see the notes after them."], "at_300_k_w_per_m_k": 0.868, "along_x_y_and_z_at_300_k_w_per_m_k": [1.05, 0.724, 0.826], "by_temperature_w_per_m_k": {"100 K": 0.417, "150 K": 0.606, "200 K": 0.73, "250 K": 0.812, "300 K": 0.868, "400 K": 0.935, "500 K": 0.972, "600 K": 0.994}, "notes_on_the_results": {"cautions": ["In this cell, halving or doubling the Gaussian changes the value at 100 K by 13%."]}}, "run_times": ["r²SCAN+rVV10 relaxation, perturbation theory and Allen–Feldman sums in our DFT code (102 atoms): 585 s on 16 vCPUs (AMD EPYC)."]}